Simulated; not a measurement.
{"formula": "Mg3BN3", "space_group": "P6_3/mmc", "property": "vacancy", "of": {"defect": "N vacancy", "site": ["N", "2c", "1/3", "2/3", 0.25], "charge": 0}, "method": {"name": "r²SCAN supercell, relaxed in a fixed cell", "program": "dft", "known_error": "In 25 pure metals the vacancy's energy was 0.3 eV from the measured one on average and up to 1.1 eV off, and five vacancies other than O's in compounds with a gap were 0.2 to 1.1 eV too low; no alloy or metallic compound was checked, and of magnetic compounds only two oxides, whose O vacancies were 0.3 and 0.9 eV too high."}, "notes": ["It is in a supercell of 126 atoms that repeats every 10.6 Å.", "In the compound the chemical potential of N is at most its element's, and wherever it is lower, the vacancy costs less by as much.", "This functional tends to spread electrons that may really be localised, with a distortion and a deep level, and no starting structure was made to localise one.", "Only the neutral defect was calculated, though in a crystal with a gap a charged one may cost less.", "An element's sites are numbered in the order in which the structure lists them.", "The remaining notes are on the crystal's structure and ground state.", "The gap in r²SCAN is typically 20 to 30% too narrow, by our tests."], "caution": "The crystal's structure or ground state is in some doubt; see the notes after the results.", "values": {"formation_energy_with_its_atom_put_in_its_element_eV": 3.86, "the_same_with_no_atom_moved_eV": 4.28, "element_as": "N₂ molecules", "change_of_net_moment_muB": null}, "structure": {"cell": {"a": 3.535, "c": 16.006}, "sites": [["Mg", "2b", 0, 0, 0.25], ["Mg", "4f", "1/3", "2/3", 0.1227], ["B", "2a", 0, 0, 0], ["N", "2c", "1/3", "2/3", 0.25], ["N", "4e", 0, 0, 0.0837]], "relaxed_in": "r²SCAN", "starting_structure": "a measured one from the Crystallography Open Database"}, "ground_state": {"method": "r²SCAN", "program": "dft", "energy_above_hull_meV_per_atom": 16, "magnetic_order": "none"}, "notes_on_the_results": {"notes": ["Of the sites that DFT relaxed, the cheapest is N1.", "Relaxing moves the nearest atoms: 5 Mg by 0.10 Å outwards on average.", "It has no moment in this cell, where both spins share an odd number of electrons equally, though a lone vacancy would have at least one unpaired. The crystal's gap in r²SCAN is 1.83 eV, and the vacancy leaves 1.0 electrons in the conduction band or near it. Further filled levels lie up to about 0.1 eV above the valence band. Electrons or holes crowd the band of so small a cell, and an estimate of that, 0.42 eV, has been taken off the energy. Even so, the vacancy's energy can lie 0.5 eV from a lone one's.", "A learned potential (PET-OMat) gave DFT its first guesses, and found no other low minimum by pushing the atoms around this vacancy. Also relaxed: N2, 0.75 eV higher (its largest move is N's 0.28 Å and its highest filled level lies about 2.1 eV above the valence band).", "The remaining notes are on the crystal's structure and ground state.", "Only estimates put some other structures of this formula higher, so one may still be lower. They rest partly on a stored DFT result in the DFT code's r²SCAN+rVV10, shifted by a fit to the scale of the DFT code's r²SCAN, and partly on a structure that a learned potential relaxed, and DFT didn't."]}, "run_times": {"this_property": ["The learned potential PET-OMat, relaxations of a supercell with a vacancy (125 atoms, 2 defect positions): 5.0 min on 16 vCPUs (AMD EPYC).", "r²SCAN relaxation in a fixed cell, 4 runs (2×2×2 k-mesh): from 32 s (126 atoms, 4 steps) to 99 s (125 atoms, spin-polarised, 8 steps) on 16 vCPUs (AMD EPYC), summing to 3.5 min.", "r²SCAN single point, 7 runs (125 atoms): from 22 s (2×2×2 k-mesh) to 48 s (18 k-points) on 16 vCPUs (AMD EPYC), summing to 4.2 min.", "r²SCAN single point, 2 runs (14 atoms): 6 s (72 k-points) and 7 s (162 k-points) on 4 vCPUs (AMD EPYC).", "Together these used 3.4 vCPU-hours.", "Its runs, timed or not, include those on the perfect crystal, but not any shared ones behind its element's energy."]}}